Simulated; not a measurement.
{"formula": "KHSe3", "space_group": "P-1", "property": "Bader charges", "method": {"name": "r²SCAN+rVV10, with Bader's analysis of the density", "program": "our DFT code", "known_error": "In our tests on over 100 crystals, our DFT code's and VASP's mean charges of an element differed by 0.01 e in the median, and by about 0.3 e at most, in perchlorates, where our DFT code's match a calculation with all the electrons."}, "notes": ["Sites are numbered by element in the order of the structure's list, and are given only where an element's atoms differ by 0.05 e or more.", "A Bader charge is not an oxidation state: in a salt it's usually smaller, and in an alloy it also counts how the atoms share the space.", "Our own script averages the atoms' charges, and gives any maximum of the density on a bond between two like atoms of a non-metal or metalloid to those atoms.", "The remaining notes are on the crystal's structure and ground state.", "The gap in r²SCAN+rVV10 is typically 20 to 30% too narrow, by our tests."], "caution": "The crystal's structure or ground state is in some doubt; see the notes after the results.", "values": {"mean_charges_e": {"K": 0.81, "H": -0.08, "Se": -0.24}, "charges_of_unlike_sites_e": {"Se1": -0.05, "Se2": -0.56, "Se3": -0.13}, "mean_basin_volumes_Å3": {"K": 21.5, "H": 8.7, "Se": 33.5}}, "structure": {"cell": {"a": 6.426, "b": 6.313, "c": 6.686, "alpha": 89.27, "beta": 78.37, "gamma": 89.2}, "sites": [["K", "2i", 0.2089, 0.2053, -0.0148], ["H", "2i", 0.3069, 0.0327, 0.5287], ["Se", "2i", 0.1786, 0.8385, 0.5717], ["Se", "2i", 0.2846, 0.7037, 0.0915], ["Se", "2i", 0.4183, 0.6314, 0.7368]], "relaxed_in": "r²SCAN+rVV10", "starting_structure": "a calculated one from the Alexandria database"}, "ground_state": {"method": "r²SCAN+rVV10", "program": "our DFT code", "energy_above_hull_meV_per_atom": 50, "magnetic_order": "none"}, "notes_on_the_results": {"notes": ["The remaining notes are on the crystal's structure and ground state.", "Started from a learned potential's guess instead, DFT relaxes the crystal into another form, with space group P-1 and 26.65 Å³ per atom, which is 5 meV per atom lower."]}, "run_times": {"this_property": ["Our DFT code, r²SCAN+rVV10 single point with Bader charges (10 atoms, 144 k-points): 20 s on 16 vCPUs (Intel Xeon)."]}}